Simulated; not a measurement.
{"formula": "Ca2LaNbO6", "space_group": "R3", "property": "point defect", "of": {"defect": "interstitial H"}, "method": {"name": "HSE06 supercell at one k-point, with the atoms held where r²SCAN left them after a search in PBEsol, and corrected for its size", "program": "VASP 6.6.1, with our DFT code for the band gap and the permittivities, and pydefect 0.10.1 for the correction", "known_error": "Hydrogen's levels were 0.09 eV from measured ones on average in eight semiconductors, though in wide gaps it came out deep where a shallow state is also seen."}, "notes": ["Charges from +1 to −1 were calculated, in a supercell of 60 atoms whose images lie 10.1 Å apart. There, at one mean-value k-point, away from Γ, VASP relaxed twelve defect structures with PBEsol, and then, with r²SCAN, the best at each charge that the defect held. A relaxation stops, often at its first step in the second functional, once it is predicted to gain under 4 meV more in the first or 8 meV in the second, and that gain is counted. One that runs out of steps may have up to 50 meV left. The size correction (after Kumagai and Oba) uses a static permittivity of 21.", "Only its likeliest places were calculated, so a lower one may have been missed. Only the nearest neighbours are listed, so longer bonds may be left out.", "In such a compound of Nb, HSE06's gap may be too wide as well as too narrow, and the levels' depths err with it.", "The remaining notes are on the crystal's structure and ground state.", "The crystal lies 60 meV per atom above another structure of this formula, one built by analogy with a form of Ca₂NdNbO₆, in space group Pc.", "In a wide-gap oxide of Ti, V, Nb, Ta, Mo or W, the gap in r²SCAN is typically 0 to 15% below the measured edge of absorption, by our tests."], "structure": {"cell": {"a": 5.771, "c": 14.967}, "sites": [["Ca", "3a", 0, 0, 0], ["Ca", "3a", 0, 0, 0.4956], ["La", "3a", 0, 0, 0.2241], ["Nb", "3a", 0, 0, 0.71], ["O", "9b", 0.0163, 0.3926, 0.4383], ["O", "9b", 0.066, 0.6712, 0.2839]], "relaxed_in": "r²SCAN", "starting_structure": "a calculated one from the Alexandria database"}, "values": {"host_band_gap_eV": 5.32, "stable_charges": [1, -1], "transition_levels": [{"charges": "+1/-1", "above_valence_band_eV": 3.97, "below_conduction_band_eV": 1.35}]}, "ground_state": {"method": "r²SCAN", "program": "our DFT code", "energy_above_hull_meV_per_atom": 60, "magnetic_order": "none"}, "notes_on_the_results": {"notes": ["VASP then ran HSE06 on four of the defect's structures and on the perfect cell, with the atoms held. Those are the states that were stable in r²SCAN or might become so, and the hybrid hasn't tested any other charge. The valence-band top is the perfect cell's highest level, moved by r²SCAN's step from its k-point to the true top, and the gap of 5.3 eV is HSE06's by our DFT code.", "As the Fermi level rises through the gap, the defect's charge goes from +1 to −1. (+1/−1) lies 3.97 eV above the valence-band top and 1.35 eV below the conduction-band bottom. It takes more than one electron at once (negative U), and there the charge 0 lies 0.48 eV higher.", "Counting from the valence-band top, the study from r²SCAN's energies, in the same gap, has (+1/−1) at 3.85 eV.", "At a charge of +1, it has 1 O at 1.00 Å. At a charge of −1, it has 1 Nb at 1.82 Å and 1 Ca at 2.27 Å."]}, "run_times": {"this_property": ["Our DFT code, r²SCAN single point (10 atoms, 4×4×4 k-mesh): 8 s on 4 vCPUs (AMD EPYC).", "Our DFT code, HSE06 single point with band energies (10 atoms, 50 k-points, bands at 6 k-points): 46 s on 16 vCPUs (AMD EPYC).", "Our DFT code, r²SCAN single point with band energies (10 atoms, 5×5×5 k-mesh, bands at 4 k-points): 9 s on 4 vCPUs (AMD EPYC).", "Our DFT code, r²SCAN DFPT Γ-point phonons, permittivity and Born charges with their ground state (10 atoms, 4×4×4 k-mesh, further k-points of its own for the field's response): 19 s on 16 vCPUs (AMD EPYC).", "pydefect, finite-size charge corrections, 21 runs: 2 to 4 s each on 4 vCPUs, summing to 48 s.", "Its runs, timed or not, include those on the perfect crystal, and the semilocal search for the defect's structures."]}}